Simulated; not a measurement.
{"formula": "In7GaP8", "space_group": "F-43m", "property": "lattice thermal conductivity", "of": {"temperature_K": 600}, "method": {"name": "the phonons' Boltzmann equation with three-phonon, four-phonon and isotope scattering, and wave-like tunnelling between branches, on forces from r²SCAN+rVV10", "program": "The DFT code, phono3py 4.13 and FourPhonon 1.3, with our own scripts for the force constants", "known_error": "In our test of r²SCAN near 300 K on 44 crystals that are bonded in three dimensions, it lay typically 13% above single crystals' measured values and 50% above polycrystals', and one in ten was off by a factor of 2."}, "notes": ["The conductivity is the ordered model's. Scattering by disorder is left out, so the disordered alloy's may be several times lower, above all where it mixes unlike masses.", "The conductivity is a mean over directions, for the perfect lattice as it is at 0 K, whether or not that survives to this temperature.", "The force constants were fitted to the forces in 54 randomly displaced supercells, with Born charges found by perturbation theory with r²SCAN.", "The strongest bonds set the cubic forces' share, which says little of a loosely held atom.", "The carriers' medians are weighted by the heat that each mode carries, and that of the free path needn't be the product of the other two. These medians follow whichever modes still carry the heat, so more scattering can raise them.", "Branches are counted from the lowest at each wavevector.", "The phonons' mesh has 343 wavevectors, and a listed mode's share of the heat is that of all its equivalent wavevectors together. The modes nearest Γ also stand for the longer waves that the mesh misses, so their shares, and those of the lowest frequencies, depend on the mesh. The four-phonon rates are sampled at random, so the lifetime and share of a mode that is scattered mostly that way can be far off.", "Tunnelling between branches is in the conductivity, and is left out of the shares of the heat and of the medians. Tunnelling isn't calculated again for any figure in grains, with one isotope or without four-phonon scattering.", "The grains' walls are taken to scatter every phonon.", "This cell is nearly made up of copies of a smaller one, whose branches it folds together, so tunnelling's share isn't settled. In our test, on structures that a learned potential relaxed and with its forces, practically pure MgO, Si and AlN in cells of 16 to 64 atoms got 11 to 25% less conductivity than in their own cells, and up to 22% of it counted as tunnelling, against under 1%.", "Wavevectors q are in the reciprocal axes of the conventional cell."], "caution": "Some of these results are doubtful; see the notes after them.", "structure": {"cell": {"a": 11.661}, "sites": [["In", "4a", 0, 0, 0], ["In", "24g", 0.0004, 0.25, 0.25], ["Ga", "4b", 0.5, 0.5, 0.5], ["P", "16e", 0.3804, 0.3804, 0.3804], ["P", "16e", 0.875, 0.875, 0.875]], "relaxed_in": "r²SCAN+rVV10", "starting_structure": "an ordered model of a disordered alloy, made by putting other elements into a structure from the Materials Project or the Crystallography Open Database and relaxing it with the learned potential PET-OMat"}, "values": {"conductivity_W_per_m_K": 17, "isotopically_pure_conductivity_W_per_m_K": 17, "conductivity_in_100_nm_grains_W_per_m_K": 6.5, "lattice_thermal_diffusivity_mm2_per_s": 10, "isochoric_heat_capacity_MJ_per_m3_K": 1.63, "heat_carriers": {"median_free_path_nm": 180, "median_speed_km_per_s": 2.3, "median_lifetime_ps": 70, "percent_of_heat_capacity_that_carries_half_the_heat": 1.1}, "frequency_below_which_heat_is_carried_cm-1": {"50%": 49, "90%": 88}, "percent_of_heat_by_frequency_cm-1": {"0 to 20": 10, "20 to 40": 28, "40 to 60": 29, "60 to 80": 18, "80 to 100": 8, "100 to 120": 4, "over 120": 3}, "percent_of_heat_by_branch": {"1": 23, "2": 22, "3": 17, "4": 4, "5": 6, "6": 1, "7 to 48": 27}, "modes_that_carry_the_most_heat": [{"branch": 3, "at": "q = (1/7, 1/7, 1/7)", "equivalent_wavevectors": 8, "frequency_cm-1": 39, "speed_km_per_s": 5.3, "lifetime_ps": 98, "percent_of_heat": 7.4}, {"branch": 3, "at": "q = (2/7, 0, 0)", "equivalent_wavevectors": 6, "frequency_cm-1": 38, "speed_km_per_s": 4.6, "lifetime_ps": 150, "percent_of_heat": 6.1}, {"branch": 8, "at": "q = (3/7, 1/7, 1/7)", "equivalent_wavevectors": 24, "frequency_cm-1": 66, "speed_km_per_s": 4.4, "lifetime_ps": 54, "percent_of_heat": 6.0}, {"branch": 5, "at": "q = (2/7, 2/7, 0)", "equivalent_wavevectors": 12, "frequency_cm-1": 57, "speed_km_per_s": 4.4, "lifetime_ps": 83, "percent_of_heat": 5.0}, {"branch": 2, "at": "q = (1/7, 1/7, 1/7)", "equivalent_wavevectors": 8, "frequency_cm-1": 17, "speed_km_per_s": 2.3, "lifetime_ps": 350, "percent_of_heat": 5.0}, {"branch": 1, "at": "q = (1/7, 1/7, 1/7)", "equivalent_wavevectors": 8, "frequency_cm-1": 17, "speed_km_per_s": 2.3, "lifetime_ps": 350, "percent_of_heat": 5.0}, {"branch": 2, "at": "q = (3/7, 3/7, 1/7)", "equivalent_wavevectors": 24, "frequency_cm-1": 48, "speed_km_per_s": 2.7, "lifetime_ps": 86, "percent_of_heat": 3.3}, {"branch": 2, "at": "q = (2/7, 0, 0)", "equivalent_wavevectors": 6, "frequency_cm-1": 24, "speed_km_per_s": 2.8, "lifetime_ps": 190, "percent_of_heat": 2.9}], "heat_capacity_weighted_anharmonic_linewidth_percent_of_frequency": 0.87, "cubic_forces_at_classical_thermal_displacements_percent_of_harmonic": 25, "four_phonon_percent_of_heat_carrying_phonons_scattering": 36, "tunnelling_percent_of_conductivity": null}, "ground_state": {"method": "r²SCAN+rVV10", "program": "dft", "energy_above_hull_meV_per_atom": 14, "magnetic_order": "none"}, "notes_on_the_results": {"notes": ["The conductivity would be 77% higher without four-phonon scattering, and unchanged in the relaxation-time approximation. The rise without four-phonon scattering is more than those collisions' share suggests, partly since it rests on modes with little other scattering, which are sampled coarsely.", "Our own correction for the longest sound waves, which phono3py's mesh samples poorly, gives 14% of the conductivity.", "A separate calculation of its harmonic spectrum, by frozen waves, found no imaginary mode at its own wavevectors.", "The remaining notes are on the crystal's structure and ground state.", "At its size, the gap in r²SCAN+rVV10 is typically 20 to 40% too narrow, by our tests, and can be under half the real one."]}, "run_times": {"this_property": ["Drawing of randomly displaced supercells: 1 s on 4 vCPUs (AMD EPYC).", "r²SCAN+rVV10 single point, 58 runs: from 6 s (48 atoms, 4 k-points) to 36 s (80 atoms, 12 k-points) on 16 vCPUs (AMD EPYC), summing to 14 min.", "r²SCAN DFPT permittivity and Born charges with their ground state (16 atoms, 4×4×4 k-mesh, 6×6×6 k-mesh for the density and further k-points of its own for the field's response): 37 s on 16 vCPUs (AMD EPYC).", "phono3py and FourPhonon, phonon Boltzmann transport with three-phonon scattering and randomly sampled four-phonon processes, after a fit of force constants to given forces (16 atoms, 343 three-phonon q-points): 41 s on 16 vCPUs (AMD EPYC).", "Together these used 4.1 vCPU-hours."]}}